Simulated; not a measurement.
{"formula": "Mg2PH", "space_group": "R-3m", "property": "effective masses", "method": {"name": "r²SCAN without spin–orbit coupling or phonons, as the bare bands' conductivity masses, averaged over each edge's carriers at 300 K", "program": "The DFT code and BoltzTraP2 26.3.1", "known_error": "In our tests against HSE06 with spin–orbit coupling, r²SCAN's mean masses were 8% off for the electrons of 12 semiconductors and 13% off for the holes of nine, which were mostly too light."}, "notes": ["A carrier's mass is the harmonic mean over directions.", "The distance to the next band is the least at one k-point, among the states within 0.1 eV of the edge.", "Values are capped at 50 mₑ. A heavier mass is only rough, and the interpolation's noise can make it far too light.", "Coordinates of k are in the reciprocal axes of the conventional cell.", "The remaining notes are on the crystal's structure and ground state.", "The gap in r²SCAN is typically 20 to 30% too narrow, by our tests."], "structure": {"cell": {"a": 4.006, "c": 17.608}, "sites": [["Mg", "6c", 0, 0, 0.3979], ["P", "3a", 0, 0, 0], ["H", "3b", 0, 0, 0.5]], "relaxed_in": "r²SCAN", "starting_structure": "a calculated one from the Alexandria database"}, "values": {"electron_mass_mₑ": 0.43, "electron_masses_by_direction_mₑ": {"in the ab plane": 0.42, "along c": 0.47}, "electron_density_of_states_mass_mₑ": 0.96, "effective_density_of_conduction_states_at_300_K_per_cm3": 2.4e+19, "conduction_bottom_at": "zone-boundary point k = (0.5, 0, 0.5)", "distance_to_the_next_conduction_band_eV": 0.9, "hole_mass_mₑ": 0.83, "hole_masses_by_direction_mₑ": {"in the ab plane": 0.55, "along c": "over 50"}, "hole_density_of_states_mass_mₑ": 3.8, "effective_density_of_valence_states_at_300_K_per_cm3": 1.8e+20, "valence_top_at": "Γ", "distance_to_the_next_valence_band_eV": 0.0}, "ground_state": {"method": "r²SCAN", "program": "dft", "energy_above_hull_meV_per_atom": 66, "magnetic_order": "none"}, "notes_on_the_results": {"notes": ["Holes, whose edge lies at Γ: 0.55 mₑ in the ab plane and 990 along c, with a harmonic mean of 0.83. Their density-of-states mass, with all bands and valleys, is 3.76 mₑ. Two bands meet at the edge, to within 5 meV."]}, "run_times": {"this_property": ["r²SCAN single point with band energies, 5 runs (4 atoms, 108 k-points): from 7 s (bands at 80 k-points) to 10 s (bands at 320 k-points) on 4 vCPUs (Intel Xeon), summing to 44 s.", "BoltzTraP2, band interpolation and Boltzmann transport (4 atoms, 3 bands, 518 irreducible k-points): 9 s on 4 vCPUs (AMD EPYC).", "Together these used 3.5 vCPU-minutes."]}}